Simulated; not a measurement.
{"formula": "Ca2FeAlO5", "space_group": "Pnma", "property": "magnetic ordering temperature, exchange couplings and magnons", "method": {"name": "r²SCAN linear response, with a classical Monte Carlo", "program": "The DFT code and UppASD 6.0.2"}, "notes": ["These values belong to the calculated collinear order, which may well not be the real one, and another order would have others.", "The spins are turned slightly, with all the electrons free to relax, and the energy is mapped on E = −Σ J e·e over pairs of unit vectors, so a positive J favours parallel spins.", "The magnons are from linear spin-wave theory without anisotropy.", "The response leaves out the U with which the crystal was relaxed.", "The Curie–Weiss temperature is much rougher than an ordering temperature, and can have the wrong sign where couplings compete.", "A coupling's neighbours are the number of such pairs that an atom of its first site has, on average.", "With the same couplings, quantum spins S would have mean-field and Curie–Weiss temperatures (S + 1)/S times as large as these classical ones.", "An element's sites are numbered as they come in the structure.", "The remaining notes are on the crystal's structure and ground state.", "In our tests on oxides, the gap in r²SCAN with a U missed measured ones by 0.5 eV on average, and was about as often too wide as too narrow.", "r²SCAN+U can choose the wrong magnetic order, or give one to a crystal that really has none."], "caution": "Some of these results are doubtful; see the notes after them.", "structure": {"cell": {"a": 5.231, "b": 14.987, "c": 5.344}, "sites": [["Ca", "8d", 0.0065, 0.1047, 0.4811], ["Fe", "4c", 0.057, 0.25, 0.937], ["Al", "4a", 0, 0, 0], ["O", "4c", 0.42, 0.25, 0.8937], ["O", "8d", 0.0109, 0.6347, 0.9512], ["O", "8d", 0.2496, 0.5089, 0.2505]], "relaxed_in": "r²SCAN+U (U = 2.5 eV on Fe)", "starting_structure": "a calculated one from the Materials Project"}, "values": {"neel_temperature_K": null, "mean_field_temperature_K": 586, "curie_weiss_temperature_K": -593, "model_keeps_the_order": true, "magnon_bandwidth_meV": 62, "fastest_magnon_speed_km_per_s": 25, "slowest_magnon_speed_km_per_s": 1.7, "mean_spins_with_what_they_induce_μB": {"Fe": 4.84}, "chief_couplings": [{"pair": "Fe–Fe", "distance_Å": 3.29, "neighbours": 2, "spins": "opposed", "J_meV": -75.8}, {"pair": "Fe–Fe", "distance_Å": 4.25, "neighbours": 2, "spins": "opposed", "J_meV": -0.05}, {"pair": "Fe–Fe", "distance_Å": 5.23, "neighbours": 2, "spins": "parallel", "J_meV": -0.45}, {"pair": "Fe–Fe", "distance_Å": 8.58, "neighbours": 4, "spins": "opposed", "J_meV": -0.11}]}, "ground_state": {"method": "r²SCAN+U", "program": "dft", "energy_above_hull_meV_per_atom": 12, "magnetic_order": "antiferromagnetic"}, "notes_on_the_results": {"notes": ["In this calculation it is an insulator. The moment on O2 (0.23 μB) counts as induced, and not as a spin. Induced moments are by Hirshfeld's partitioning.", "All of one atom's couplings add up to: Fe +151 meV. In such a sum each counts as positive where it favours this order. The model fades them out between 7 and 14 Å, and each sum is of the faded ones, though the chief couplings are given whole. In the model, parallel spins lie 152 meV per spin above this order, with the structure held.", "In the model this order is stable against every small turn, so no spiral, canting or other order lies lower.", "In a classical Monte Carlo (UppASD) it orders at 53 K, against 586 K in mean field. Its couplings of over a twentieth of the strongest join the spins only into chains. The Monte Carlo's figure then rests on what little holds the order together, and on the shape of the sample that was simulated, so it isn't given as a value. Whether and where the real crystal orders would also depend on quantum fluctuations and on the anisotropy, which is left out.", "The response is on a k-mesh of 50 points, with a smearing of 0.05 eV.", "For Cr, Mn, Fe and Ni, r²SCAN's couplings are usually too strong (judging by Alaei et al., arXiv:2504.15764). Classical spins order too low, which partly hides that in the temperature.", "The remaining notes are on the crystal's structure and ground state.", "The crystal lies 12 meV per atom above another structure of this formula, one from the Materials Project in space group Ima2."]}, "run_times": {"this_property": ["r²SCAN single point (36 atoms, 40 k-points, spin-polarised, light settings): 43 s on 16 vCPUs (Intel Xeon).", "r²SCAN single point with exchange couplings (36 atoms, 50 k-points, spin-polarised): 2.2 min on 16 vCPUs (Intel Xeon).", "UppASD, classical Heisenberg Monte Carlo temperature scan with the model's ground state and spin waves (4 spins and 216 couplings per cell, supercells of some thousands of spins): 3.2 min on 2 vCPUs (AMD EPYC).", "Together these used 53 vCPU-minutes."]}}